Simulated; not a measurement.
{"defect": "a dangling bond on Si, backed by three C", "passivant": "O", "place": "0.7 Å into the 4H-SiC from interface 1, the Si face, (0001), of 4H-SiC under SiO₂", "stack": "SiO₂ on the polar faces of 4H-SiC (model 3)", "series": ["one dangling bond's passivants (at H183, a dangling bond on Si, backed by three C) in a stack of SiO₂ on the polar faces of 4H-SiC (model 3), by the passivant"], "model": "The clean cell has 280 atoms and is 11.1 × 11.1 Å in the plane. It repeats 15 Å of 4H-SiC and 12 Å of amorphous SiO₂, with no vacuum. In the plane the 4H-SiC has r²SCAN's lattice constant (a = 3.078 Å). The film is one small, fully bonded network of about 2.2 g/cm³, which stands in for the glass. Interface 1 has 11 Si–O bonds to the film, with one C adatom on a hollow between three Si (the H3 site). Interface 2 has six C–Si and three C–O bonds to the film. The cell is one of 48 networks that were annealed by switching bonds under a model of springs, with eight H atoms on chosen sorts of site. The learned potential PET-MAD relaxed the lowest, and r²SCAN chose among eight for a low energy, a clean gap, a small field in the channel and a usual density. The cell was aged until 47 anneals and pushes with PET-MAD proposed nothing that r²SCAN put 0.01 eV lower. r²SCAN then relaxed its atoms and its period. A real interface has many local structures, and this is only one.", "method": "Plane-wave PAW DFT in our DFT code, with waves that fade out about a cutoff of 510 eV and end at 561, the one k-point (¼, ¼, ¼) and 0.01 eV of Gaussian smearing. The meta-GGA r²SCAN and the screened hybrid HSE06 each relaxed all the atoms, at a fixed lattice. The learned potential PET-MAD, which knows no charge, relaxed 12 starts of the bare defect and 40 with the passivant, and proposed their forms. Rough neutral single points, and then the relaxed states' orbitals, suggested which charges could be stable with the Fermi level between about -1.6 and 4.7 eV on HSE06's scale below. No charge past ±4 was tried, nor past ±2 in a cell that differs from the clean one only by an O atom or an added H. r²SCAN relaxed the likeliest forms, and any that were built by rule, with the charge +1, 0 or −1 when bare and +1, 0 or −1 with the passivant. In each charge that the passivated one held, it also relaxed any new form among the lowest two that another learned potential found from those forms and 32 or more distortions. For the passivated defect that search had two rounds, whose starts and forms are counted together, repeats included. The second had more and other distortions, and handed up to twice as many forms to r²SCAN. HSE06 relaxed the lowest of them, and further starts. Each charge's lowest state was then solved again with a free spin and a search for lower electronic states. A charge counts only if it stays at the defect, and its periodic images are removed by this study's own solution of Komsa and Pasquarello's model for layered dielectrics. The single points are only of the charges that HSE06 holds. So small a cell can't show a shallow level. A layer's band edges are calculated apart, in the same functional on a k-mesh, and lined up by the potential at its inner atoms. They are the bulk material's, and lack a thin layer's confinement, though a monolayer's are those of the lone sheet. A crystal's have r²SCAN's shift from spin–orbit coupling, which nothing else has, and a glass's lie in the tails of its bands. No energy has vibrations or temperature.", "known_errors": "Against 10 measured activation energies of H₂'s reaction with dangling bonds and of the H's loss, with zero-point terms, HSE06 was 0.35 eV off on average (16% of their size). That missed our marks, but beat predicting no change between like cases. The others' mean misses were: HISS 0.36 eV (17%), r²SCAN 0.39 eV (18%). At the Si and Ge of a channel, its barriers counted from H₂ in the gas were on average 0.33 eV too low (21%), and its energies to free an H atom 0.48 eV too high (18%). Some of the measured barriers count from H₂ dissolved in the oxide, which could move that first error by 0.1 eV (6%) either way. Those are all in Si, SiGe, SiC or SiO₂, and no other material's, passivant's or step's energy was checked. r²SCAN's anharmonic X–H stretches were on average 2.6% from 12 measured ones, some of them on free surfaces. That failed our check, as it did no better between like cases than predicting no change. Against 10 measured levels of dangling bonds at Si and SiC under SiO₂, HSE06 was 0.58 eV off on average (28% of the gap). That failed our check, as it did no better between like cases than predicting no change. On Si its +1/0 levels were on average 0.31 eV too low (28%), and its 0/−1 levels 0.13 eV too high (12%). On SiC those of a C adatom over a second-layer C, which may not be the measured centre, were 2.01 eV too high (62%). On the hollow site, which was tried afterwards, its +1/0 level was 0.43 eV too low (13%), and its 0/−1 level 0.92 eV too high (28%). Against 46 measured levels of main-group defects in bulk crystals, placed in the middle of such stacks' channels, HSE06 gave a value for 43, and was 0.13 eV off on average (7% of the gap). That missed our marks, but beat predicting no change between like cases. Against 24 measured levels of transition metals placed likewise, HSE06 was 0.18 eV off on average (13% of the gap). That passed our check. Against 9 measured levels in insulators, which are less surely assigned, HSE06 gave a value for 7, and was 0.54 eV off on average (8% of the insulator's calculated gap), mostly too low. That missed our marks, but beat predicting no change between like cases. Against 36 measured valence offsets at insulators, HSE06 was 0.73 eV off on average (36% of their size), mostly too low. That missed our marks, but beat predicting no change between like cases. HSE06's isotropic hyperfine couplings were a median of 22% from 9 measured ones. That missed our marks, but beat predicting no change between like cases. This stack's HSE06 barrier for holes from 4H-SiC into amorphous SiO₂, at its (0001) face, is 0.30 eV (11%) under the median of 4 laboratories' measurements, which span 1.1 eV. This stack's HSE06 barrier for electrons from the valence edge of 4H-SiC into amorphous SiO₂, at its (0001) face, is 1.05 eV (18%) under one laboratory's measurement. A 4×4 k-mesh moved r²SCAN's formation energies of seven defects by up to 0.03 eV (about 1%) in a stack on Si that is 12 Å wide, and a Si vacancy's by 0.18 eV (about 5%) in one of 11 Å. The search for forms had one round unless the method says two, and it can miss a lower one, above all in a glass. After one round, a harder search put some charge over 0.1 eV lower in r²SCAN in 18 of 70 random defects, by 0.55 eV on average (19% of those formation energies) and up to 1.3. After two, a third round did so in 8 of 50 others, by 0.47 eV on average (23% of those formation energies) and up to 1.0. A state with fewer than two unpaired electrons had our DFT code's light search for lower electronic states, and its standard one lowered none of 180 such states. In 139 defects, VASP's r²SCAN levels on the same structures differed by 0.02 eV on average (0.8% of the first layer's HSE06 gap). In 73 cases drawn at random, a wider search from another seed found a passivated form over 0.1 eV lower in r²SCAN for 21, by up to 3.44 eV (74% of its binding energy). In 69 cases, VASP's r²SCAN binding energy on the same structures differed by 0.03 eV on average (0.5%).", "notes": ["The stack was built round an H atom at this site, so a larger passivant may have less room than one that was there as the insulator grew.", "In each charge the search preferred forms in which the passivant stays as a cap on that atom. One with other bonds can be lower.", "In HSE06 the passivant isn't only a cap, as it also bonds to other atoms: in charge +1, C153. Such a charge's energies aren't those of one bond.", "Where a charge has rebonded, that goes into its binding and reaction energies too.", "With the passivant: In HSE06's charge +1 every held start rebonded, so that the defect left the site at which it was made, or spread into the glass. A level to a charge that stayed includes that rearrangement, which needn't be undone when the carrier returns.", "With the passivant: The defect may have further levels in its own layer's wider gap, since a charge whose orbital lies in the bands of 4H-SiC can't be kept on it here."], "conventions": "Edges, levels and orbitals count from each functional's own valence edge of 4H-SiC, where that layer comes nearest to the bare defect. A built-in field makes that edge vary with depth, which moves any energy that changes the charge. A binding energy is what it takes to remove the passivant, and a reaction energy is negative where passivation gives energy off. An energy at an edge or at mid-gap has the Fermi level there in 4H-SiC, and each defect in its lowest held charge. Atoms keep their numbers in the clean stack, added ones follow those, and z runs across the layers. Each near atom is at its periodic image nearest the defect, so a bond may cross the cell's edge. An IAO charge is an atom's charge in our DFT code's intrinsic atomic orbitals.", "band_edges_eV": {"HSE06": {"4H-SiC": {"valence": 0.0, "conduction": 3.13}, "amorphous SiO₂": {"valence": -2.52, "conduction": 4.96}}, "HISS": {"4H-SiC": {"valence": 0.0, "conduction": 3.67}, "amorphous SiO₂": {"valence": -2.88, "conduction": 5.66}}, "TASK": {"4H-SiC": {"valence": 0.0, "conduction": 2.96}, "amorphous SiO₂": {"valence": -2.31, "conduction": 6.19}}, "r²SCAN": {"4H-SiC": {"valence": 0.0, "conduction": 2.6}, "amorphous SiO₂": {"valence": -2.07, "conduction": 4.29}}, "G₀W₀ from HSE06, in the bulk crystal, on HSE06's scale, with no like correction to the defect's levels": {"known_error": "G₀W₀'s edges aren't shown to be better than the hybrids'. It has no vertex terms or vibrations, its gap of Si is 1.41 eV, or 26% over the 1.12 measured at room temperature, and a start from r²SCAN made seven crystals' gaps 6 to 15% narrower.", "4H-SiC": {"valence": -0.68, "conduction": 3.01}}}, "binding_energy_eV": {"against a free O atom": {"with both in charge +1": {"HSE06": 3.26, "HISS": 3.19, "r²SCAN": 3.53}, "with both in charge 0": {"HSE06": 4.71, "HISS": 4.71, "r²SCAN": 5.02}, "with both in charge −1": {"HSE06": 6.73, "HISS": 6.84, "r²SCAN": 7.09}, "at the valence edge": {"HSE06": 3.26, "HISS": 3.19, "r²SCAN": 3.95}, "at mid-gap": {"HSE06": 5.46, "HISS": 5.36, "r²SCAN": 5.95}, "at the conduction edge": {"HSE06": 6.73, "HISS": 6.84, "r²SCAN": 7.09}}}, "reaction_energy_at_mid-gap_eV": {"exchanging atoms with O₂ molecules": {"HSE06": -2.75, "HISS": -2.83, "r²SCAN": -3.13}, "from H₂O, giving off H₂": {"HSE06": -0.13, "HISS": -0.07, "r²SCAN": -0.64}}, "effect on the gap of 4H-SiC": {"bare, it has a deep level in the gap; with the passivant, it has a deep level in the gap, with a charge that has rebonded": ["HSE06", "HISS"], "bare, it has a deep level in the gap; with the passivant, it has a deep level in the gap": ["TASK", "r²SCAN"]}, "lowest_held_charges_as_the_Fermi_level_rises_through_that_gap": {"bare": {"HSE06": ["+1", "0", "−1"], "HISS": ["+1", "0", "−1"], "TASK": ["+1", "0", "−1"], "r²SCAN": ["+1", "0", "−1"]}, "passivated": {"HSE06": ["+1", "0", "−1"], "HISS": ["+1", "0", "−1"], "TASK": ["0", "−1"], "r²SCAN": ["0", "−1"]}}, "charge_transition_levels_eV": {"bare": {"+1/0": {"HSE06": 1.54, "HISS": 1.82, "TASK": 1.19, "r²SCAN": 1.07}, "0/−1": {"HSE06": 2.84, "HISS": 3.31, "TASK": 2.63, "r²SCAN": 2.44}}, "passivated": {"+1/0": {"HSE06": 0.09, "HISS": 0.3, "TASK": -0.89, "r²SCAN": -0.42}, "0/−1": {"HSE06": 0.82, "HISS": 1.19, "TASK": 0.23, "r²SCAN": 0.37}}}, "agreement_of_the_functionals": {"spread_of_the_binding_energy_at_mid-gap": "0.59 eV, or 11% of HSE06's binding energy", "all_give_the_reaction_with_the_elements_one_sign": true}, "bare_at_mid-gap_in_HSE06": [{"charge": "0", "net_spin_moment_mu_B": 1, "atoms": [{"atom": "Si179", "bonds_angstrom": {"C153": 1.889, "C163": 1.899, "C165": 1.909}, "bond_angles_degrees": [109.1, 110.3, 114.0], "iao_charge": 0.74, "iao_charge_in_the_clean_stack": 0.9}], "largest_move_of_a_host_atom_angstrom": {"within 5 Å": 0.03, "beyond": 0.0}, "hirshfeld_spins": {"Si179": 0.6}, "hyperfine_couplings_MHz": [{"atom": "Si179", "isotope": "Si-29", "isotropic": -584.0, "principal_values": [-727.5, -512.5, -512.0]}, {"atom": "Si148", "isotope": "Si-29", "isotropic": -35.2, "principal_values": [-41.0, -32.6, -31.9]}, {"atom": "C165", "isotope": "C-13", "isotropic": 27.5, "principal_values": [22.5, 22.8, 37.4]}, {"atom": "Si150", "isotope": "Si-29", "isotropic": -31.2, "principal_values": [-36.5, -28.9, -28.0]}], "localised_orbitals": [{"eV": 0.98, "spin": "up", "filling": 1.0, "share_on_the_near_atoms": 0.87, "largest_shares": {"Si179": 0.52}}, {"eV": 3.28, "spin": "down", "filling": 0.0, "share_on_the_near_atoms": 0.76, "largest_shares": {"Si179": 0.4}}], "included_correction_for_periodic_images_eV": 0.0}], "passivated_in_HSE06": [{"charge": "+1", "net_spin_moment_mu_B": 0, "atoms": [{"atom": "O281", "bonds_angstrom": {"C153": 1.545, "Si179": 1.592}, "bond_angles_degrees": [87.0], "iao_charge": -0.62}, {"atom": "Si179", "bonds_angstrom": {"O281": 1.592, "C163": 1.802, "C165": 1.805}, "bond_angles_degrees": [113.6, 118.1, 127.5], "iao_charge": 1.36, "iao_charge_in_the_clean_stack": 0.9}], "new_bonds_angstrom": {"C153–O281": 1.54, "Si179–O281": 1.59}, "largest_move_of_a_host_atom_angstrom": {"within 5 Å": 0.32, "beyond": 0.07}, "localised_orbitals": [{"eV": 2.64, "spin": "both", "filling": 0.0, "share_on_the_near_atoms": 0.68, "largest_shares": {"Si179": 0.21, "Si138": 0.07, "C153": 0.06, "C163": 0.05}}], "included_correction_for_periodic_images_eV": 0.07}, {"charge": "0", "net_spin_moment_mu_B": 1, "atoms": [{"atom": "O281", "bonds_angstrom": {"Si179": 1.646}, "iao_charge": -0.52}, {"atom": "Si179", "bonds_angstrom": {"O281": 1.646, "C153": 1.876, "C163": 1.887, "C165": 1.912}, "bond_angles_degrees": [98.8, 109.3, 110.0, 110.8, 113.6, 114.0], "iao_charge": 1.24, "iao_charge_in_the_clean_stack": 0.9}], "new_bonds_angstrom": {"Si179–O281": 1.65}, "largest_move_of_a_host_atom_angstrom": {"within 5 Å": 0.05, "beyond": 0.02}, "hirshfeld_spins": {"O281": 0.79}, "hyperfine_couplings_MHz": [{"atom": "O281", "isotope": "O-17", "isotropic": -34.7, "principal_values": [-289.2, 91.5, 93.5]}, {"atom": "C165", "isotope": "C-13", "isotropic": 33.0, "principal_values": [22.6, 22.8, 53.6]}, {"atom": "Si179", "isotope": "Si-29", "isotropic": 47.7, "principal_values": [44.8, 46.7, 51.5]}, {"atom": "Si150", "isotope": "Si-29", "isotropic": -7.6, "principal_values": [-13.5, -4.9, -4.5]}], "localised_orbitals": [{"eV": 1.13, "spin": "down", "filling": 0.0, "share_on_the_near_atoms": 0.95, "largest_shares": {"O281": 0.74}}], "included_correction_for_periodic_images_eV": 0.0}, {"charge": "−1", "net_spin_moment_mu_B": 0, "atoms": [{"atom": "O281", "bonds_angstrom": {"Si179": 1.547}, "iao_charge": -1.01}, {"atom": "Si179", "bonds_angstrom": {"O281": 1.547, "C153": 1.931, "C163": 1.952, "C165": 1.958}, "bond_angles_degrees": [104.3, 106.0, 107.9, 109.8, 112.8, 115.3], "iao_charge": 1.26, "iao_charge_in_the_clean_stack": 0.9}], "new_bonds_angstrom": {"Si179–O281": 1.55}, "largest_move_of_a_host_atom_angstrom": {"within 5 Å": 0.15, "beyond": 0.04}, "localised_orbitals": [{"eV": 0.53, "spin": "both", "filling": 1.0, "share_on_the_near_atoms": 0.92, "largest_shares": {"O281": 0.68}}, {"eV": 0.62, "spin": "both", "filling": 1.0, "share_on_the_near_atoms": 0.9, "largest_shares": {"O281": 0.63, "C153": 0.1}}], "included_correction_for_periodic_images_eV": 0.15, "near_atoms_angstrom": {"Si179": [-0.03, -0.09, -0.64], "O281": [0.04, -0.18, 0.9], "C165": [0.39, 1.7, -1.31], "C153": [1.27, -1.27, -1.42], "C163": [-1.73, -0.65, -1.43], "O271": [0.47, -3.03, 0.7], "Si180": [-0.98, 2.9, -0.79], "Si171": [2.97, -0.76, -0.76], "Si172": [2.12, 2.23, -0.72], "O260": [-3.08, 0.5, 0.67], "Si177": [-3.01, 0.59, -0.95], "Si178": [0.75, -2.99, -0.92], "O221": [-1.32, 2.96, 0.83], "O264": [3.19, -0.58, 0.87], "Si176": [-2.22, -2.47, -0.92], "Si150": [0.38, 1.67, -3.25], "Si138": [1.25, -1.28, -3.31], "Si148": [-1.74, -0.6, -3.33], "O231": [1.93, -1.87, 2.71]}}], "higher_forms_with_the_passivant": {"charge 0": {"r²SCAN": [{"eV_higher": 0.32, "net_spin_moment_mu_B": 1, "new_bonds_angstrom": {"Si176–O281": 1.72, "Si179–O281": 1.75}, "broken_bonds_angstrom": {"C163–Si176": 2.61}}, {"eV_higher": 0.38, "net_spin_moment_mu_B": 1, "new_bonds_angstrom": {"Si171–O281": 1.72, "Si179–O281": 1.68}, "broken_bonds_angstrom": {"C155–Si171": 2.88}}, {"eV_higher": 0.96, "net_spin_moment_mu_B": 1, "new_bonds_angstrom": {"Si178–O281": 1.74, "Si179–O281": 1.67}, "broken_bonds_angstrom": {"C152–Si178": 2.92}}]}, "charge −1": {"r²SCAN": [{"eV_higher": 0.41, "net_spin_moment_mu_B": 0, "new_bonds_angstrom": {"Si179–O281": 1.65, "Si191–O281": 1.66}, "broken_bonds_angstrom": {"Si191–O248": 2.89}}]}}, "run_times": ["r²SCAN relaxation in our DFT code, 5 runs (279 to 280 atoms): 40 to 180 s each on 16 vCPUs (AMD EPYC, Intel Xeon).", "search of the defect's forms with the learned potential PET-MAD, 3 runs (279 to 280 atoms): 338 to 503 s each on 16 vCPUs (AMD EPYC).", "r²SCAN single point with a search for lower states in our DFT code, 4 runs (279 to 280 atoms): 90 to 271 s each on 16 vCPUs (AMD EPYC).", "r²SCAN rough single points on the proposed forms in our DFT code, 2 runs (279 to 280 atoms): 92 to 104 s each on 16 vCPUs (Intel Xeon).", "HSE06 relaxation in our DFT code (280 atoms): 263 s on 16 vCPUs (AMD EPYC).", "HSE06 single point with a search for lower states in our DFT code, 4 runs (279 to 280 atoms): 31 to 43 s each on one H200.", "HSE06 relaxation in our DFT code, 3 runs (279 atoms): 14 to 21 s each on one H200.", "HISS single point with a search for lower states in our DFT code, 4 runs (279 to 280 atoms): 44 to 70 s each on one H200.", "TASK single point with a search for lower states in our DFT code, 4 runs (279 to 280 atoms): 89 to 264 s each on 16 vCPUs (AMD EPYC).", "r²SCAN relaxation in our DFT code, 12 runs (280 atoms): 10 to 21 s each on one H100.", "relaxations with a learned potential, and not DFT, 6 runs (280 atoms): 6 to 16 s each on one shared H100.", "r²SCAN single point with a search for lower states in our DFT code, 4 runs (280 atoms): 13 to 20 s each on one H100.", "HSE06 relaxation in our DFT code, 3 runs (280 atoms): 18 to 54 s each on one H100.", "HSE06 single point with a search for lower states in our DFT code, 3 runs (280 atoms): 32 to 49 s each on one H100.", "HISS single point with a search for lower states in our DFT code, 3 runs (280 atoms): 63 to 73 s each on one H100.", "TASK single point with a search for lower states in our DFT code, 3 runs (280 atoms): 12 to 17 s each on one H100."]}